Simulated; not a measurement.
{"material": "amorphous SiO₂/largely crystalline HfO₂ with an oxide layer of 50% Mg and 50% Sc", "family": "dipole layers between amorphous silica and largely crystalline hafnia", "design": {"dopant": "Sc", "codopant": "Mg", "share": 50}, "added_cations_1e14_per_cm2": {"Mg": 3.63, "Sc": 3.63}, "method": "Learned potentials made this structure. NEP89 quenched the two films, and PET-MAD relaxed them, and then, with every mass set to 25 u, melted the middle of the stack at 5000 K, held it at 3200 K for 4.5 ps, cooled it to 1400 K in 9 ps and then to 100 K, and relaxed it. r²SCAN at 500 eV (PAW, Γ point, dipole correction) then relaxed it for up to 12 steps, towards 0.12 eV/Å. Atoms tagged 0 stayed where the potentials put them, and those tagged 2 moved as one body. The undoped stacks' and crystalline oxides' values were calculated beforehand in the DFT code, with the same PAW files. A threshold shift is the vacuum step of a blank, which is the same stack with a layer of HfO₂, less this stack's.", "check_against_measurements": "This method missed its check: for six elements, differences between mean shifts were 0.32 V off, where 0.25 was allowed and predicting no change gives 0.44. That supports a large change's direction, and not its size. The other quantities are unchecked. Measured with Sc alone, in other stacks: −0.05 V for a whole film of its oxide, with fixed charge taken out (Adachi et al., ECS Transactions 11(4), 157, 2007).", "limits": "There is no silicon channel, gate metal or fixed charge, and the layer was put at the interface by hand. The potentials have no explicit long-range electrostatics. PET-MAD's energies favour large dipoles more than r²SCAN's do, so it probably exaggerates differences between layers. The slab's free faces can set its gap. The melt's height is fixed by an assumed volume for each oxide, which the added thickness mostly repeats.", "note": "This is one small glass. Its step scatters from glass to glass by 0.6 to 1.2 V, depending on the layer, so only the mean of many is a prediction. A state's shares are as the DFT code divides it among the atoms, and another division would give other shares.", "zero_of_the_shifts": "The blank only adds HfO₂ to HfO₂, which should shift nothing, yet its vacuum step lies 0.26 ± 0.05 V from that of the stack with no layer, for an unknown cause. So the zero of these shifts is unsure by about that much, and those from the blank were mostly more negative than the measured ones.", "threshold_shift_of_all_cells_V": {"mean": -0.277, "standard_error": 0.072, "cells": 128, "mean_from_the_stack_with_no_layer": -0.012}, "r2SCAN": {"vacuum_step_hafnia_less_silica_eV": -1.6, "slab_gap_eV": 4.302, "highest_filled_state_shares": {"Si": 0.01, "O": 0.94, "Hf": 0.01, "Sc": 0.03, "Mg": 0.01}, "lowest_empty_state_shares": {"Si": 0.0, "O": 0.4, "Hf": 0.6, "Sc": 0.0, "Mg": 0.0}, "threshold_shift_V": -0.178, "largest_force_left_eV_per_angstrom": 1.494, "dopants": {"Mg": {"effective_coordination_number": 4.38, "oxygen_bond_angstrom": 2.014, "share_of_its_oxygens_on_Si": 0.35, "share_of_its_oxygens_on_Hf": 0.65}, "Sc": {"effective_coordination_number": 4.9, "oxygen_bond_angstrom": 2.089, "share_of_its_oxygens_on_Si": 0.35, "share_of_its_oxygens_on_Hf": 0.59}}, "Si_O_Si_bridges": 42, "oxygens_on_one_Si": 11, "O_O_bonds": 0}, "structure_from_the_learned_potentials": {"cell_angstrom": [10.5, 10.5, 28.0], "elements": "Si O O Si O O O O O O O O O O Si O O O O Si O Si O Si O O O Si O O Si O Si Si O O O O O Si O O Si Si Si Si Si O O O O O O Si Si O O O Si Si Si Si O O O O O O Si Si O O O O O Hf O O Hf Hf O O O Hf Hf O Hf O Hf O O Hf O O O O O O O O O O Hf Hf O Hf O Hf Hf Hf O O Hf O O O O O O O O Hf O O O O O O Hf O O Hf O Hf Hf O Hf O Hf Hf Hf O O O Sc Sc O O Mg Mg O Mg O O Sc Mg O O O O Sc O", "tags": "011000001100101101111111010100100110011011101011111001101100001100000110122221121212221222111222221221211121111121112211121121211222111122212122111111111111111111", "positions_angstrom": [[5.218, 5.362, 7.904], [1.242, 6.866, 11.988], [8.255, 3.772, 9.288], [4.324, 3.213, 6.015], [1.137, 1.319, 5.831], [6.629, 0.207, 6.034], [0.399, 10.289, 7.985], [4.559, 6.758, 7.345], [1.809, 5.534, 9.468], [1.957, 3.579, 13.264], [2.836, 3.386, 5.373], [2.194, 7.564, 6.561], [0.855, 8.174, 9.819], [7.838, 1.337, 8.151], [1.794, 3.884, 9.066], [7.746, 7.353, 11.052], [4.456, 1.588, 6.144], [8.849, 9.115, 9.386], [6.269, 7.602, 13.191], [8.904, 1.713, 12.302], [4.994, 5.297, 9.514], [4.674, 9.601, 9.342], [4.202, 10.219, 10.787], [6.417, 3.599, 12.129], [0.028, 6.51, 5.413], [8.612, 0.576, 13.434], [10.154, 7.907, 7.566], [0.883, 6.628, 10.441], [5.563, 3.87, 5.139], [4.366, 4.037, 7.438], [0.606, 2.954, 13.824], [4.326, 9.26, 6.193], [7.028, 4.199, 5.841], [9.6, 4.752, 9.025], [9.881, 5.958, 10.052], [3.38, 8.829, 8.557], [7.637, 2.713, 6.049], [6.027, 8.654, 9.486], [5.722, 3.148, 10.706], [1.472, 2.885, 6.11], [3.901, 4.468, 11.98], [2.71, 9.787, 13.079], [7.493, 8.761, 10.262], [0.607, 7.782, 6.243], [4.376, 4.101, 10.476], [0.201, 0.11, 6.364], [3.89, 0.166, 12.38], [6.686, 5.186, 12.119], [10.325, 2.4, 12.49], [5.476, 3.142, 13.342], [3.652, 1.093, 15.676], [1.792, 2.91, 7.701], [9.182, 0.542, 6.052], [7.343, 6.619, 12.452], [8.34, 2.187, 9.392], [9.522, 5.233, 7.462], [7.808, 2.872, 12.354], [3.109, 3.322, 9.809], [10.381, 8.952, 8.798], [7.81, 1.194, 6.549], [5.103, 0.162, 6.585], [3.623, 8.076, 7.132], [0.196, 3.581, 9.382], [8.87, 1.394, 10.628], [5.194, 0.178, 8.193], [0.514, 9.245, 5.529], [6.644, 5.122, 7.136], [0.252, 3.848, 5.637], [9.777, 5.136, 5.875], [3.6, 3.314, 13.211], [10.24, 4.052, 14.642], [8.309, 4.967, 5.153], [1.769, 1.828, 17.27], [5.468, 8.46, 21.036], [5.47, 5.741, 20.852], [1.972, 6.996, 22.433], [1.971, 5.742, 20.852], [5.31, 4.355, 17.151], [9.025, 6.076, 18.673], [5.466, 1.74, 22.425], [7.302, 9.788, 19.085], [3.716, 0.447, 22.79], [3.671, 9.9, 19.166], [7.217, 9.578, 21.322], [0.219, 4.333, 21.339], [1.966, 3.215, 21.043], [3.751, 8.655, 17.258], [7.215, 2.888, 22.859], [8.965, 1.74, 22.428], [8.968, 3.219, 21.046], [6.79, 9.27, 15.268], [3.484, 2.897, 16.753], [6.253, 2.182, 16.078], [7.217, 8.142, 22.856], [1.962, 0.492, 20.838], [8.972, 5.746, 20.858], [8.965, 0.493, 20.839], [1.97, 8.462, 21.035], [0.244, 4.543, 19.25], [0.216, 2.887, 22.861], [5.466, 0.489, 20.838], [8.752, 7.214, 16.728], [3.718, 4.33, 21.332], [1.794, 0.404, 18.73], [9.271, 4.656, 17.231], [5.435, 5.809, 18.543], [3.72, 8.144, 22.854], [2.006, 5.716, 18.75], [7.446, 3.417, 17.25], [0.266, 3.182, 17.65], [0.377, 6.977, 18.335], [3.521, 7.041, 18.382], [5.469, 6.994, 22.434], [0.53, 9.41, 14.864], [3.765, 4.719, 19.29], [4.124, 2.012, 18.436], [7.215, 0.446, 22.794], [3.722, 5.699, 22.807], [5.414, 9.969, 17.231], [5.272, 10.484, 13.316], [3.519, 1.747, 12.57], [3.719, 9.579, 21.318], [7.254, 4.598, 19.007], [1.988, 4.352, 17.234], [7.219, 5.699, 22.812], [0.495, 6.865, 15.234], [8.969, 8.465, 21.044], [0.137, 9.827, 19.203], [8.973, 0.638, 18.649], [5.469, 3.214, 21.04], [0.226, 5.7, 22.815], [1.965, 1.74, 22.426], [7.209, 1.851, 18.702], [5.519, 0.746, 18.819], [7.26, 8.586, 17.302], [9.021, 9.874, 16.965], [0.22, 9.58, 21.32], [0.214, 0.446, 22.795], [8.971, 6.997, 22.44], [9.239, 5.665, 15.18], [7.218, 4.333, 21.337], [1.892, 9.456, 17.252], [3.716, 2.888, 22.856], [0.223, 8.143, 22.854], [1.562, 7.953, 13.82], [5.49, 0.534, 15.375], [7.45, 4.66, 15.525], [0.726, 1.658, 14.789], [9.678, 0.473, 15.234], [5.734, 3.925, 15.105], [3.788, 3.721, 14.865], [5.37, 7.758, 14.915], [8.588, 6.46, 13.472], [7.25, 7.109, 18.795], [7.058, 9.586, 13.213], [2.082, 0.226, 14.822], [9.121, 2.068, 16.982], [3.473, 8.221, 15.302], [5.586, 7.333, 16.889], [7.296, 9.922, 11.332], [0.121, 8.33, 16.635], [0.116, 1.827, 19.104]]}, "structure_after_r2SCAN": {"cell_angstrom": [10.5, 10.5, 28.0], "elements": "Si O O Si O O O O O O O O O O Si O O O O Si O Si O Si O O O Si O O Si O Si Si O O O O O Si O O Si Si Si Si Si O O O O O O Si Si O O O Si Si Si Si O O O O O O Si Si O O O O O Hf O O Hf Hf O O O Hf Hf O Hf O Hf O O Hf O O O O O O O O O O Hf Hf O Hf O Hf Hf Hf O O Hf O O O O O O O O Hf O O O O O O Hf O O Hf O Hf Hf O Hf O Hf Hf Hf O O O Sc Sc O O Mg Mg O Mg O O Sc Mg O O O O Sc O", "tags": "011000001100101101111111010100100110011011101011111001101100001100000110122221121212221222111222221221211121111121112211121121211222111122212122111111111111111111", "positions_angstrom": [[5.218, 5.362, 7.904], [1.384, 6.718, 11.847], [8.357, 3.659, 9.194], [4.324, 3.213, 6.015], [1.137, 1.319, 5.831], [6.629, 0.207, 6.034], [0.399, 10.289, 7.985], [4.559, 6.758, 7.345], [1.814, 5.582, 9.289], [2.08, 3.321, 13.022], [2.836, 3.386, 5.373], [2.194, 7.564, 6.561], [0.817, 8.188, 9.849], [7.838, 1.337, 8.151], [1.795, 3.909, 9.02], [7.789, 7.442, 10.919], [4.456, 1.588, 6.144], [8.811, 9.102, 9.19], [6.233, 7.146, 12.835], [9.14, 1.266, 11.844], [5.007, 5.358, 9.508], [4.709, 9.534, 9.248], [4.242, 10.086, 10.677], [6.633, 3.309, 11.609], [0.028, 6.51, 5.413], [8.723, 0.256, 13.045], [10.154, 7.907, 7.566], [0.901, 6.59, 10.328], [5.563, 3.87, 5.139], [4.366, 4.037, 7.438], [0.704, 2.732, 13.547], [4.326, 9.26, 6.193], [7.028, 4.199, 5.841], [9.623, 4.687, 9.003], [9.88, 5.928, 10.019], [3.38, 8.829, 8.557], [7.637, 2.713, 6.049], [6.027, 8.526, 9.27], [5.706, 3.046, 10.315], [1.472, 2.885, 6.11], [4.129, 4.352, 11.912], [2.771, 9.72, 12.945], [7.469, 8.777, 10.01], [0.607, 7.782, 6.243], [4.428, 4.071, 10.347], [0.201, 0.11, 6.364], [3.982, 0.007, 12.231], [7.112, 4.859, 11.658], [10.408, 2.132, 12.259], [5.947, 2.792, 12.928], [3.913, 1.04, 15.245], [1.792, 2.91, 7.701], [9.182, 0.542, 6.052], [7.47, 6.366, 12.121], [8.359, 2.051, 9.481], [9.522, 5.233, 7.462], [7.964, 2.359, 11.254], [3.083, 3.374, 9.8], [10.381, 8.952, 8.798], [7.81, 1.194, 6.549], [5.103, 0.162, 6.585], [3.623, 8.076, 7.132], [0.26, 3.587, 9.438], [9.388, 0.994, 10.244], [5.194, 0.178, 8.193], [0.514, 9.245, 5.529], [6.644, 5.122, 7.136], [0.252, 3.848, 5.637], [9.777, 5.136, 5.875], [3.709, 3.125, 12.95], [10.364, 3.905, 14.248], [8.309, 4.967, 5.153], [2.089, 1.675, 16.88], [5.672, 8.163, 20.494], [5.673, 5.444, 20.31], [2.175, 6.699, 21.892], [2.174, 5.445, 20.31], [5.561, 4.114, 16.676], [9.209, 5.832, 18.208], [5.67, 1.443, 21.883], [7.486, 9.515, 18.579], [3.92, 0.15, 22.248], [3.877, 9.62, 18.648], [7.421, 9.281, 20.78], [0.422, 4.036, 20.798], [2.169, 2.918, 20.501], [3.959, 8.401, 16.835], [7.418, 2.59, 22.318], [9.168, 1.443, 21.886], [9.171, 2.922, 20.505], [6.985, 8.912, 14.803], [3.752, 2.829, 16.41], [6.606, 1.954, 15.564], [7.421, 7.845, 22.314], [2.165, 0.195, 20.297], [9.176, 5.449, 20.316], [9.168, 0.196, 20.297], [2.174, 8.165, 20.494], [0.479, 4.233, 18.713], [0.419, 2.59, 22.319], [5.67, 0.192, 20.296], [8.951, 7.024, 16.328], [3.921, 4.033, 20.79], [2.003, 0.196, 18.232], [9.492, 4.453, 16.753], [5.622, 5.57, 18.07], [3.923, 7.847, 22.313], [2.167, 5.466, 18.225], [7.683, 3.209, 16.774], [0.48, 2.916, 17.061], [0.56, 6.738, 17.914], [3.7, 6.801, 17.964], [5.672, 6.697, 21.893], [0.634, 9.257, 14.552], [3.924, 4.395, 18.706], [4.395, 1.788, 17.996], [7.418, 0.149, 22.253], [3.925, 5.402, 22.265], [5.596, 9.727, 16.706], [5.379, 10.132, 13.044], [3.771, 1.617, 12.314], [3.922, 9.282, 20.776], [7.476, 4.342, 18.539], [2.16, 4.188, 16.642], [7.422, 5.402, 22.27], [0.675, 6.716, 14.934], [9.172, 8.168, 20.502], [0.359, 9.542, 18.614], [9.152, 0.415, 18.14], [5.672, 2.917, 20.498], [0.43, 5.402, 22.273], [2.168, 1.443, 21.885], [7.409, 1.596, 18.222], [5.738, 0.484, 18.314], [7.427, 8.335, 16.822], [9.135, 9.672, 16.477], [0.423, 9.283, 20.778], [0.417, 0.148, 22.253], [9.174, 6.7, 21.898], [9.442, 5.546, 14.779], [7.421, 4.036, 20.795], [2.172, 9.403, 16.656], [3.919, 2.591, 22.314], [0.426, 7.846, 22.312], [1.779, 7.837, 13.573], [5.7, 0.369, 14.926], [7.664, 4.535, 15.106], [0.786, 1.527, 14.628], [9.772, 0.215, 14.791], [6.04, 3.684, 14.606], [4.116, 3.583, 14.465], [5.438, 7.414, 14.52], [8.722, 6.402, 13.132], [7.403, 6.838, 18.315], [7.16, 9.171, 12.795], [2.226, 0.064, 14.806], [9.29, 1.857, 16.518], [3.564, 7.892, 14.913], [5.726, 7.09, 16.462], [7.232, 10.001, 10.999], [0.27, 8.185, 16.291], [0.317, 1.554, 18.54]]}, "run_times": ["melt and quench of 2 cells with the learned potential PET-MAD, 64 runs (162 atoms): 2,001 to 4,975 s each on 4 vCPUs (AMD EPYC, Intel Xeon).", "r²SCAN relaxation, 128 runs (162 atoms): 108 to 693 s each on 16 vCPUs (AMD EPYC, Intel Xeon).", "HSE06 single point, 4 runs (162 atoms): 415 to 692 s each on 16 vCPUs (AMD EPYC)."]}